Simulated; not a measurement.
{"formula": "Pd(BF4)F", "space_group": "C2/c", "property": "effective masses", "method": {"name": "r²SCAN+rVV10 without spin–orbit coupling or phonons, as the bare bands' conductivity masses, averaged over each edge's carriers at 300 K", "program": "The DFT code and BoltzTraP2 26.3.1"}, "notes": ["A carrier's mass is the harmonic mean over directions.", "The distance to the next band is the least at one k-point, among the states within 0.1 eV of the edge.", "Values are capped at 50 mₑ. A heavier mass is only rough, and the interpolation's noise can make it far too light.", "Coordinates of k are in the reciprocal axes of the conventional cell.", "The remaining notes are on the crystal's structure and ground state.", "In our tests on compounds of Rh, Ir, Pd, Pt or Au with oxygen or a halogen, the gap in r²SCAN+rVV10 was typically 30 to 50% narrower than HSE06's, which may itself be too wide."], "caution": "Some of these results are doubtful; see the notes after them.", "structure": {"cell": {"a": 8.141, "b": 7.11, "c": 6.894, "beta": 119.63}, "sites": [["Pd", "4a", 0, 0, 0], ["B", "4e", 0, 0.3647, 0.25], ["F", "4e", 0, 0.8687, 0.25], ["F", "8f", 0.1051, 0.239, 0.1826], ["F", "8f", 0.1294, 0.4649, 0.4264]], "relaxed_in": "r²SCAN+rVV10", "starting_structure": "a calculated one from the Alexandria database"}, "values": {"electron_mass_mₑ": 11, "electron_masses_by_direction_mₑ": {"along c": 3.7, "along b": "over 50", "normal to the bc plane": "over 50"}, "electron_density_of_states_mass_mₑ": 24, "effective_density_of_conduction_states_at_300_K_per_cm3": 3e+21, "conduction_bottom_at": "near k = (0, 0.58, 0)", "distance_to_the_next_conduction_band_eV": 0.37, "hole_mass_mₑ": 21, "hole_masses_by_direction_mₑ": {"at 2° from c": 8.0, "at 2° from the normal to the bc plane": "over 50", "along b": "over 50"}, "hole_density_of_states_mass_mₑ": 27, "effective_density_of_valence_states_at_300_K_per_cm3": 3.5e+21, "valence_top_at": "near k = (0.56, 0, −0.03)", "distance_to_the_next_valence_band_eV": 0.0}, "ground_state": {"method": "r²SCAN+rVV10", "program": "dft", "energy_above_hull_meV_per_atom": 38, "magnetic_order": "none"}, "notes_on_the_results": {"notes": ["The conduction band comes within 0.02 eV of its bottom at a point near k = (0.56, 0, −0.03) too.", "Electrons, whose edge lies at a point near k = (0, 0.58, 0): 3.72 mₑ along c, 190 along b and 400 normal to the bc plane, with a harmonic mean of 10.9. Their band comes within 0.02 eV of that edge at a point near k = (0.56, 0, −0.03), where the gap counts as direct. Their density-of-states mass, with all bands and valleys, is 24.2 mₑ. At the edge's own wavevector, the next band lies 0.74 eV higher. Among the states within 0.1 eV of the edge, that vertical distance falls to about 0.37 eV.", "Holes, whose edge lies at a point near k = (0.56, 0, −0.03): 7.97 mₑ at 2° from c, 100 at 2° from the normal to the bc plane and 150 along b, with a harmonic mean of 21.2. Their density-of-states mass, with all bands and valleys, is 26.7 mₑ. At the edge's own wavevector, the next band lies 0.09 eV lower. Among the states within 0.1 eV of the edge, that vertical distance falls to zero.", "The gap of these bands, 1.19 eV, is well under HSE06's with spin–orbit coupling, 3.08, so their edges may be other states than the real ones, or have other shapes.", "The remaining notes are on the crystal's structure and ground state.", "The crystal lies 38 meV per atom above another structure of this formula, one from our own calculations in space group P4/n."], "on_the_method": {"known_error": "We have no test on bands as narrow as its electrons' and holes', whose masses depend strongly on the functional, and whose real carriers often hop as small polarons."}}, "run_times": {"this_property": ["r²SCAN+rVV10 single point with band energies, 5 runs (14 atoms, 60 k-points): from 8 s (bands at 88 k-points) to 12 s (bands at 320 k-points) on 16 vCPUs (AMD EPYC), summing to 50 s.", "r²SCAN+rVV10 single point with band energies (14 atoms, 60 k-points, bands at 1 k-point): 8 s on 4 vCPUs (AMD EPYC).", "BoltzTraP2, band interpolation and Boltzmann transport (14 atoms, 5 bands, 609 irreducible k-points): 8 s on 4 vCPUs (Intel Xeon).", "Together these used 14 vCPU-minutes."]}}